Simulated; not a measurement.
{"formula": "MnV3S6", "space_group": "P6_322", "property": "relaxed structure and formation energy", "method": {"name": "r²SCAN", "program": "dft", "known_error": "On magnetic metals in our tests, it missed measured formation enthalpies by 0.08 eV per atom and volumes by 2% on average. Its competing phases and elements may have used any of our builds. Put on one zero, their energies agreed within 0.13 meV per atom in nine of ten, but about one magnetic run in fifty ended in another state."}, "notes": ["A learned potential took the relaxation's first steps, and DFT finished it. No distortion of lower symmetry was looked for, except any that an order of spins or orbitals brings, so the crystal may be unstable against one.", "The hull is built from a list of measured and predicted phases of these elements, in the same method. Most of those were relaxed by a learned potential and then loosely by DFT, which in a few left the potential's cell as it was.", "In our tests the cohesive energies of 22 transition metals missed by 0.4 eV per atom on average, and a compound carries its elements' errors in proportion.", "The states at the Fermi level are averaged over about 0.1 eV.", "A label such as V1 counts that element's sites, in the structure's order.", "Through its 6 S, Mn shares faces with 2 V, and corners with 12 V. Through its 6 S, V1 shares edges with 6 V, and corners with 6 Mn. Through its 6 S, V2 shares a face with 1 Mn, edges with 6 V, and corners with 3 Mn.", "Our list of phases has no other structure of this formula, so none was compared.", "Without a U, r²SCAN can turn an insulating sulfide or selenide with moments into a metal, as r²SCAN did GaV₄S₈ in our tests, though most such metals had no gap in HSE06 either.", "r²SCAN can give a metal moments that are too large, or that the real one lacks, and can choose the wrong order."], "caution": "Some of these results are doubtful; see the notes after them.", "values": {"formation_energy_eV_per_atom": -1.124, "energy_above_hull_meV_per_atom": 39, "cohesive_energy_eV_per_atom": 4.62, "band_gap_eV": 0.0, "states_at_fermi_level_per_eV_per_atom": 0.36, "unenhanced_sommerfeld_coefficient_mJ_per_K2_per_mol_of_atoms": 0.85, "density_g_per_cm3": 3.92, "volume_Å3_per_atom": 16.96, "magnetic_order": "antiferromagnetic", "kind_of_order_is_decided_in_this_method": true, "net_moment_μB_per_formula_unit": 0.0, "dimensions_of_bonding": 3, "is_polar": false, "nearest_neighbours_Å": {"V–S": 2.37, "Mn–S": 2.49}, "neighbours": {"Mn": "6 S at 2.49 Å [MnS₆ octahedron, angles 82 to 98°]", "V1": "6 S at 2.37 Å and 6 V at 3.25 Å [VS₆ trigonal prism]", "V2": "6 S (3 at 2.37 and 3 at 2.39 Å), 1 Mn at 3.10 Å and 6 V at 3.25 Å [VS₆ trigonal prism]", "S": "3 V (2 at 2.37 and 1 at 2.39 Å) and 1 Mn at 2.49 Å"}, "lowest_mixture_of_other_formulas": [{"formula": "V5S8", "space_group": "C2/m", "share_of_atoms": 0.433, "formation_energy_eV_per_atom": -1.2, "structure_is_from": "the Materials Project"}, {"formula": "MnV4S8", "space_group": "P-1", "share_of_atoms": 0.433, "formation_energy_eV_per_atom": -1.138, "structure_is_by_analogy": true}, {"formula": "MnS", "space_group": "F-43m", "share_of_atoms": 0.133, "formation_energy_eV_per_atom": -1.12, "structure_is_from": "the Materials Project"}], "energy_above_that_mixture_meV_per_atom": 39}, "structure": {"cell": {"a": 5.626, "c": 12.377}, "sites": [["Mn", "2c", "1/3", "2/3", 0.25], ["V", "2a", 0, 0, 0], ["V", "4f", "1/3", "2/3", 0.5006], ["S", "12i", 0.0013, 0.333, 0.6178]], "relaxed_in": "r²SCAN", "before_relaxation": {"source": "a guess, made by putting other elements into another crystal's structure, and relaxing or resizing it with learned potentials", "space_group": "P6_322", "cell": {"a": 5.598, "c": 12.397}, "sites": [["Mn", "2c", "1/3", "2/3", 0.25], ["V", "2a", 0, 0, 0], ["V", "4f", "1/3", "2/3", 0.501], ["S", "12i", 0.0008, 0.3326, 0.6174]]}}, "notes_on_the_results": {"notes": ["The formation energy is relative to antiferromagnetic δ-Mn (lower in r²SCAN than its usual form), bcc V and orthorhombic S₈.", "The MnS in the mixture lies 45 meV per atom below its usual form, which is in space group Fm-3m (COD 9008675).", "The relaxed crystal is itself among the listed phases, one built by analogy with a form of MnNb₃S₆.", "In its magnetic order, a distortion shifts atoms by up to 0.01 Å, which is averaged out in the structure that is given."]}, "run_times": {"relaxation_and_ground_state": ["The learned potential PET-OMat, first guess at the structure, which DFT may not use (20 atoms): 10 s on 4 vCPUs (AMD EPYC).", "r²SCAN single point, 2 runs (20 atoms, spin-polarised): 22 s (32 k-points) and 23 s (81 k-points, light settings) on 4 vCPUs (Intel Xeon).", "r²SCAN single point, 56 runs (spin-polarised): from 8 s (20 atoms, 81 k-points, light settings) to 1.7 min (40 atoms, 200 k-points) on 16 vCPUs, summing to 27 min.", "r²SCAN relaxation, 4 runs (spin-polarised): from 36 s (20 atoms, 196 k-points, 7 steps) to 82 s (40 atoms, 60 k-points, 5 steps) on 16 vCPUs (AMD EPYC), summing to 3.5 min.", "r²SCAN single point, 2 runs (20 atoms, 196 k-points, spin-polarised, light settings): 3.3 to 3.6 min each on 16 vCPUs (AMD EPYC).", "r²SCAN single point with band energies (40 atoms, 200 k-points, bands at 87 k-points, spin-polarised): 3.3 min on 16 vCPUs (AMD EPYC).", "Together these used 11 vCPU-hours."]}}